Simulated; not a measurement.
{"formula": "TiWCr", "space_group": "I4mm", "property": "plasma frequency and Fermi velocity", "method": {"name": "r²SCAN", "program": "The DFT code and BoltzTraP2 26.3.1", "known_error": "In our tests on 28 metals, its plasma frequencies missed the measured ones by 13% in the median and were mostly too high, most of all in the magnets Fe and FeSn, at 1.7 and 2.6 times the measured."}, "notes": ["BoltzTraP2 interpolated the bands from 380 irreducible k-points. The sums over the Fermi surface are at 300 K, without spin–orbit coupling. The plasma frequency is Drude's, unscreened. All electrons are taken to have one mean free path λ, which isn't calculated. Correlations that make electrons heavier are left out.", "These are the figures of the magnetic order that is given, and can change much with that order.", "The remaining notes are on the crystal's structure and ground state.", "r²SCAN puts the magnetic metals Cr, Fe and Co too low in energy beside many of their compounds, so one that has been made can seem unstable, most of all where that element is among its competing phases."], "caution": "The crystal's structure or ground state is in some doubt; see the notes after the results.", "structure": {"cell": {"a": 3.042, "c": 9.393}, "sites": [["Ti", "2a", 0, 0, 0], ["W", "2a", 0, 0, 0.3141], ["Cr", "2a", 0, 0, 0.6682]], "relaxed_in": "r²SCAN", "starting_structure": "a calculated one from the Alexandria database"}, "values": {"plasma_frequency_eV": 5.47, "rms_fermi_velocity_1e5_m_per_s": 4.15, "resistivity_times_mean_free_path_1e-16_ohm_m2": 7.46, "lowest_plasma_frequency_eV": 3.7, "highest_plasma_frequency_eV": 6.16, "resistivity_times_mean_free_path_along_best_axis_1e-16_ohm_m2": 5.88, "resistivity_times_mean_free_path_along_worst_axis_1e-16_ohm_m2": 16.1, "spin_polarisation_of_current_percent": -4}, "ground_state": {"method": "r²SCAN", "program": "dft", "energy_above_hull_meV_per_atom": 122, "magnetic_order": "ferromagnetic", "kind_of_order_is_decided_in_this_method": false}, "notes_on_the_results": {"notes": ["The plasma frequency is 6.16 eV in the ab plane and 3.70 along c, with a root mean square of 5.47.", "The resistivity times λ is 5.88 × 10⁻¹⁶ Ω m² in the ab plane and 16.1 along c, with a harmonic mean of 7.46.", "The mean plasma frequency is 3.79 eV for the majority spin and 3.94 eV for the minority spin, which add in squares. In these sums the two spins have 0.33 and 0.63 states per eV and atom, with root-mean-square velocities of 4.93 and 3.68 × 10⁵ m/s. With one relaxation time, the current's spin polarisation is 4%, in favour of the minority spin.", "The remaining notes are on the crystal's structure and ground state.", "The magnetic order is undecided, since the lowest states are too close to rank with confidence. DFT often gives a metal weak moments that the real one lacks, so this one's may not be real."]}, "run_times": {"this_property": ["r²SCAN single point with band energies (3 atoms, 6,400 k-points, bands at 161 k-points, spin-polarised): 64 s on 4 vCPUs (Intel Xeon).", "r²SCAN single point with band energies, 2 runs (3 atoms, 6,400 k-points, spin-polarised): 15 s (bands at 380 k-points) and 47 s (bands at 320 k-points) on 16 vCPUs (Intel Xeon).", "BoltzTraP2, band interpolation and Boltzmann transport, 2 runs (3 atoms, 10 bands): 8 s (161 irreducible k-points) and 8 s (380 irreducible k-points) on 4 vCPUs (AMD EPYC).", "Together these used 22 vCPU-minutes."]}}